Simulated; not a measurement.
{"formula": "C12H8Cu3N14O6", "space_group": "P-1", "property": "band gap", "method": {"name": "HSE06, without phonons or spin–orbit coupling", "program": "dft", "known_error": "In our tests on nine magnetic oxides of copper, HSE06's gap was always wider than the measured one, by 1.4 eV on average."}, "notes": ["The least direct gap is taken within one spin.", "HSE06's band edges were sought on its k-mesh, at points where the ground state's bands lie at or near their edges, and where its own levels pointed to a narrower gap. So a place that symmetry doesn't fix is usually taken from those bands, and is only rough.", "Excitations within a partly filled d shell can absorb light far below this gap.", "Coordinates of k are in the reciprocal axes of the conventional cell.", "The remaining notes are on the crystal's structure and ground state.", "r²SCAN makes azides too stable beside N₂. So an azide can seem stable though the real one would release energy by giving off N₂.", "r²SCAN+rVV10 can choose the wrong magnetic order, or give one to a crystal that really has none."], "caution": "The crystal's structure or ground state is in some doubt; see the notes after the results.", "values": {"band_gap_eV": 2.69, "gap_type": "between opposite spins", "valence_top_at": "zone-boundary point k = (0.5, 0, −0.5)", "conduction_bottom_at": "zone-boundary point k = (0, 0.5, −0.5)", "least_direct_gap_eV": 3.18, "least_direct_gap_at": "near k = (0.25, −0.5, 0.25)", "sizes_of_the_largest_moments_within_atomic_spheres_μB": {"Cu": 0.7}}, "structure": {"cell": {"a": 5.18, "b": 10.263, "c": 10.386, "alpha": 115.98, "beta": 102.43, "gamma": 93.64}, "sites": [["Cu", "1a", 0, 0, 0], ["Cu", "2i", 0.4866, 0.8026, 0.9033], ["C", "2i", 0.0583, 0.344, 0.2589], ["C", "2i", 0.031, 0.2593, 0.5378], ["C", "2i", 0.0478, 0.5143, 0.7053], ["C", "2i", 0.0816, 0.6142, 0.4228], ["C", "2i", 0.2709, 0.2623, 0.6307], ["C", "2i", 0.3916, 0.3898, 0.7593], ["O", "2i", 0.1129, 0.7763, 0.7987], ["O", "2i", 0.3045, 0.3519, 0.2933], ["O", "2i", 0.4058, 0.6287, 0.922], ["N", "2i", 0.035, 0.6868, 0.1095], ["N", "2i", 0.0611, 0.2272, 0.9161], ["N", "2i", 0.1684, 0.1349, 0.9392], ["N", "2i", 0.2812, 0.5121, 0.7939], ["N", "2i", 0.371, 0.0249, 0.1181], ["N", "2i", 0.4079, 0.028, 0.2387], ["N", "2i", 0.4441, 0.0258, 0.3501], ["H", "2i", 0.0655, 0.8396, 0.5642], ["H", "2i", 0.2691, 0.6107, 0.491], ["H", "2i", 0.3668, 0.1667, 0.6047], ["H", "2i", 0.4259, 0.5984, 0.1598]], "relaxed_in": "r²SCAN+rVV10", "starting_structure": "a measured one from the Crystallography Open Database"}, "ground_state": {"method": "r²SCAN+rVV10", "program": "dft", "energy_above_hull_meV_per_atom": 440, "band_gap_eV": 1.14, "magnetic_order": "ferromagnetic", "kind_of_order_is_decided_in_this_method": false}, "notes_on_the_results": {"notes": ["The valence top is in the majority spin, and the conduction bottom in the other.", "The remaining notes are on the crystal's structure and ground state.", "Its volume ends 6% smaller than in the measured structure from which it began. The calculation leaves out thermal and zero-point expansion.", "The magnetic order is undecided, since the lowest states are too close to rank with confidence.", "The gap depends on the order: in r²SCAN+rVV10 and on the same k-points, another state, with opposed spins and no net moment, has a gap that is 0.06 eV wider."]}, "run_times": {"this_property": ["HSE06 single point with band energies (43 atoms, 16 k-points, bands at 4 k-points, spin-polarised): 92 s on 16 vCPUs (Intel Xeon)."]}}